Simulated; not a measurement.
{"formula": "Mg2MoGa3", "space_group": "Cmcm", "property": "relaxed structure and formation energy", "method": {"name": "r²SCAN", "program": "dft", "known_error": "On alloys and other crystals with few anions or none in our tests, it missed measured formation enthalpies by 0.05 eV per atom and volumes by 1.5% on average. Its competing phases and elements may have used any of our builds. Put on one zero, their energies agreed within 0.13 meV per atom in nine of ten, but about one magnetic run in fifty ended in another state."}, "notes": ["A learned potential took the relaxation's first steps, and DFT finished it. No distortion of lower symmetry was looked for, except any that an order of spins or orbitals brings, so the crystal may be unstable against one.", "The hull is built from a list of measured and predicted phases of these elements, in the same method. Most of those were relaxed by a learned potential and then loosely by DFT, which in a few left the potential's cell as it was.", "In our tests the cohesive energies of 22 transition metals missed by 0.4 eV per atom on average, and a compound carries its elements' errors in proportion.", "The states at the Fermi level are averaged over about 0.1 eV.", "A label such as Ga1 counts that element's sites, in the structure's order.", "The formation energy is relative to hcp Mg, bcc Mo and α-Ga.", "Our list of phases has no other structure of this formula, so none was compared."], "structure": {"cell": {"a": 5.442, "b": 8.886, "c": 8.661}, "sites": [["Mg", "8f", 0, 0.3197, 0.0697], ["Mo", "4c", 0, 0.8428, 0.25], ["Ga", "4a", 0, 0, 0], ["Ga", "8g", 0.2343, 0.5911, 0.25]], "relaxed_in": "r²SCAN", "before_relaxation": {"source": "a guess, made by putting other elements into another crystal's structure, and relaxing or resizing it with learned potentials", "space_group": "Cmcm", "cell": {"a": 5.484, "b": 8.836, "c": 8.665}, "sites": [["Mg", "8f", 0, 0.3204, 0.0708], ["Mo", "4c", 0, 0.8426, 0.25], ["Ga", "4a", 0, 0, 0], ["Ga", "8g", 0.2345, 0.5906, 0.25]]}}, "values": {"formation_energy_eV_per_atom": -0.223, "energy_above_hull_meV_per_atom": 0, "cohesive_energy_eV_per_atom": 3.15, "band_gap_eV": 0.0, "states_at_fermi_level_per_eV_per_atom": 0.21, "unenhanced_sommerfeld_coefficient_mJ_per_K2_per_mol_of_atoms": 0.5, "density_g_per_cm3": 5.61, "volume_Å3_per_atom": 17.45, "magnetic_order": "none", "dimensions_of_bonding": 3, "is_polar": false, "nearest_neighbours_Å": {"Ga–Ga": 2.55, "Mo–Ga": 2.57, "Mg–Ga": 2.9}, "neighbours": {"Mg": "9 Ga at 2.90 to 3.21 Å, 4 Mg (1 at 3.12, 2 at 3.22 and 1 at 3.42 Å) and 3 Mo (1 at 3.12 and 2 at 3.14 Å)", "Mo": "6 Ga (2 at 2.57, 2 at 2.58 and 2 at 2.64 Å) and 6 Mg (2 at 3.12 and 4 at 3.14 Å) [icosahedron]", "Ga1": "2 Mo at 2.58 Å, 4 Ga at 2.73 Å and 6 Mg (2 at 2.90 and 4 at 3.21 Å) [icosahedron]", "Ga2": "4 Ga (1 at 2.55, 2 at 2.73 and 1 at 2.89 Å), 2 Mo at 2.57 and 2.64 Å and 6 Mg (2 at 2.94, 2 at 3.14 and 2 at 3.15 Å) [icosahedron]"}, "lowest_mixture_of_other_formulas": [{"formula": "MgGa", "space_group": "Cmcm", "share_of_atoms": 0.667, "formation_energy_eV_per_atom": -0.173, "structure_is_by_analogy": true}, {"formula": "MoGa2", "space_group": "Cmcm", "share_of_atoms": 0.2, "formation_energy_eV_per_atom": -0.184, "structure_is_from": "Alexandria"}, {"formula": "Mo3Ga", "space_group": "Pm-3n", "share_of_atoms": 0.133, "formation_energy_eV_per_atom": -0.187, "structure_is_from": "the Materials Project"}], "energy_above_that_mixture_meV_per_atom": -46}, "notes_on_the_results": {"notes": ["The relaxed crystal is itself among the listed phases, one built by analogy with a form of Mg₂MnGa₃.", "No lower state came from starting with parallel or opposed spins.", "Its electrons could fill whole bands, but these overlap the next by at least 1.74 eV."]}, "run_times": {"relaxation_and_ground_state": ["The learned potential PET-MAD, first guess at the structure, which DFT may not use (12 atoms): 13 s on 4 vCPUs (Intel Xeon).", "r²SCAN single point, 6 runs (12 atoms): from 12 s (192 k-points, light settings) to 28 s (180 k-points, spin-polarised, light settings) on 4 vCPUs (AMD EPYC), summing to 1.9 min.", "r²SCAN single point, 5 runs: from 10 s (12 atoms, 500 k-points) to 24 s (24 atoms, 96 k-points, spin-polarised, light settings) on 16 vCPUs (AMD EPYC), summing to 76 s.", "r²SCAN relaxation, 2 runs (12 atoms): 10 s (180 k-points, 6 steps) and 16 s (500 k-points, 4 steps) on 16 vCPUs (AMD EPYC).", "r²SCAN single point with band energies (12 atoms, 240 k-points, bands at 193 k-points): 13 s on 16 vCPUs (AMD EPYC).", "Together these used 39 vCPU-minutes."]}}